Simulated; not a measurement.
{"formula": "Nb2NiSe2S4", "space_group": "C2/m", "property": "relaxed structure and formation energy", "method": {"name": "r²SCAN+rVV10", "program": "dft", "known_error": "On layered crystals in our tests, it missed measured formation enthalpies by 0.08 eV per atom and volumes by 1.9% on average. Its competing phases and elements may have used one too. Put on one zero, their energies agreed within 0.13 meV per atom in nine of ten, but about one magnetic run in fifty ended in another state."}, "notes": ["A learned potential took the relaxation's first steps, and DFT finished it. No distortion of lower symmetry was looked for, except any that an order of spins or orbitals brings, so the crystal may be unstable against one.", "The hull is built from a list of measured and predicted phases of these elements, in the same method. Most of those were relaxed by a learned potential and then loosely by DFT, which in a few left the potential's cell as it was.", "In our tests the cohesive energies of 22 transition metals missed by 0.4 eV per atom on average, and a compound carries its elements' errors in proportion.", "The states at the Fermi level are averaged over about 0.1 eV.", "A label such as S1 counts that element's sites, in the structure's order.", "The formation energy is relative to ferromagnetic fcc Ni, bcc Nb, trigonal Se and orthorhombic S₈.", "Our list of phases has no other structure of this formula, so none was compared."], "values": {"formation_energy_eV_per_atom": -0.91, "energy_above_hull_meV_per_atom": 35, "cohesive_energy_eV_per_atom": 4.93, "band_gap_eV": 0.0, "states_at_fermi_level_per_eV_per_atom": 0.15, "unenhanced_sommerfeld_coefficient_mJ_per_K2_per_mol_of_atoms": 0.36, "density_g_per_cm3": 4.94, "volume_Å3_per_atom": 19.83, "magnetic_order": "none", "dimensions_of_bonding": 2, "is_polar": false, "nearest_neighbours_Å": {"Ni–S": 2.19, "Nb–S": 2.47, "Nb–Se": 2.64}, "neighbours": {"Ni": "4 S (2 at 2.19 and 2 at 2.20 Å) and 4 Nb at 3.09 Å [NiS₄ square]", "Nb": "4 S (2 at 2.47 and 2 at 2.49 Å), 3 Se (2 at 2.64 and 1 at 2.74 Å) and 2 Ni at 3.09 Å", "Se": "3 Nb (2 at 2.64 and 1 at 2.74 Å)", "S1": "1 Ni at 2.20 Å and 2 Nb at 2.49 Å", "S2": "1 Ni at 2.19 Å and 2 Nb at 2.47 Å"}, "shortest_distances_of_other_pairs_Å": {"Ni–Ni": 3.3, "Nb–Nb": 3.3}, "lowest_mixture_of_other_formulas": [{"formula": "NiNb4S8", "space_group": "P6_3/mmc", "share_of_atoms": 0.722, "formation_energy_eV_per_atom": -1.228, "structure_is_from": "the Materials Project"}, {"formula": "NiSe2", "space_group": "Pa-3", "share_of_atoms": 0.167, "formation_energy_eV_per_atom": -0.346, "structure_is_from": "the Materials Project"}, {"formula": "Se", "share_of_atoms": 0.111}], "energy_above_that_mixture_meV_per_atom": 35}, "structure": {"cell": {"a": 12.154, "b": 3.301, "c": 9.996, "beta": 117.13}, "sites": [["Ni", "2a", 0, 0, 0], ["Nb", "4i", 0.3268, 0, 0.7221], ["Se", "4i", 0.3461, 0, 0.4598], ["S", "4i", 0.0048, 0, 0.2227], ["S", "4i", 0.2021, 0, 0.1134]], "relaxed_in": "r²SCAN+rVV10", "before_relaxation": {"source": "a calculated one from the Open Quantum Materials Database", "space_group": "C2/m", "cell": {"a": 12.869, "b": 3.3, "c": 10.467, "beta": 120.94}, "sites": [["Ni", "2a", 0, 0, 0], ["Nb", "4i", 0.3268, 0, 0.7205], ["Se", "4i", 0.3457, 0, 0.47], ["S", "4i", 0.0083, 0, 0.2164], ["S", "4i", 0.2002, 0, 0.1221]]}}, "notes_on_the_results": {"notes": ["Through its 4 S, Ni shares edges with 4 Nb. Through its 3 Se and 4 S, Nb shares faces with 2 Nb, and edges with 2 Ni and 2 Nb.", "The strongest bonds, judged by their lengths, form layers, and the shortest contact between those is S–S at 3.41 Å.", "No lower state came from starting with parallel or opposed spins.", "It has no gap, as the valence and conduction bands overlap, by at least 0.62 eV."]}, "run_times": {"relaxation_and_ground_state": ["The learned potential PET-OMat, first guess at the structure, which DFT may not use (9 atoms): 14 s on 4 vCPUs (AMD EPYC).", "r²SCAN+rVV10 single point, 3 runs (9 atoms): from 11 s (225 k-points, light settings) to 19 s (240 k-points, light settings) on 4 vCPUs (AMD EPYC), summing to 48 s.", "r²SCAN+rVV10 single point, 7 runs (light settings): from 5 s (9 atoms, 288 k-points) to 22 s (18 atoms, 144 k-points, spin-polarised) on 16 vCPUs (AMD EPYC), summing to 88 s.", "r²SCAN+rVV10 relaxation, 3 runs (9 atoms): from 9 s (225 k-points, 2 steps) to 18 s (480 k-points, 4 steps) on 16 vCPUs (AMD EPYC), summing to 45 s.", "r²SCAN+rVV10 single point with band energies, 4 runs (9 atoms, 288 k-points): from 9 s (bands at 77 k-points) to 30 s (bands at 1,215 k-points) on 16 vCPUs (AMD EPYC), summing to 61 s.", "Together these used 56 vCPU-minutes."]}}